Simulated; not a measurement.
{"material": "amorphous B₆₀N₃₃H₇ at 2.142 g/cm³", "family": "covalent amorphous films", "design": {"base": "B", "second": "H", "second_percent": 7, "third": "N", "third_percent": 33, "fourth": null, "fourth_percent": 0, "packing": 69}, "nominal_atomic_percent": {"B": 60.0, "H": 7.0, "N": 33.0}, "method": "One cell of this glass, which learned potentials quenched from the melt and DFT then relaxed. One cell's values scatter about the glass's. Springs hindered gas molecules from forming while it was hot, and where there is Si they also hinder any O from bonding to C or H. The density is an input. So fast a quench leaves far more dangling bonds than a real film has, and the composition may really crystallise or unmix. VASP then calculated the cells in r²SCAN+rVV10 at one k-point, without spin. A cell counts as relaxed if no force is over 0.15 eV/Å. A learned potential proposes how the ions follow a strain or a field, and directions in which it slides are pinned. That can leave one cell's modulus a fifth too high. The moduli are Voigt's averages, an upper bound. Neighbours are counted within 0.4 Å of the sum of their covalent radii but not across four-membered rings, and their means are over the atoms other than hydrogen. The mean bond length averages each kind of bond's median, and leaves out bonds to hydrogen. The formation energy is from the elements' crystals and molecules, whose runs had their own cutoff and k-meshes, with no correction. The electrons' responses are plain r²SCAN's. The spectrum is of independent electrons on a finer mesh, with the empty bands raised by HSE06's shift. The index is at 633 nm, from ε∞ in a finite field, with that spectrum's dispersion. A defect's absorption can pull a cell's index below √ε∞.", "check_against_measurements": {"summary": "Against measurements on deposited films, at their measured densities, this method's mean error, and its root-mean-square error in a change, were: Young's modulus 15% high and 31% (9 cases, and 4 with no value); index 31% high and 76% (10 cases, and 7 with no value); dielectric constant κ 4% low and 23% (13 cases, and 1 with no value). Over amorphous materials of all sorts, they were 1% high and 2% for 50 bond lengths, and 1% high and 13% for 53 coordination numbers. The index did no better than predicting no change. No formation energy or thermal conductivity was compared.", "properties": {"Young's modulus": {"bar": "missed, with an error in a change of 31%, against a bar of 22% and 143% for predicting no change", "least_change_taken_as_resolved": "37%"}, "dielectric constant κ": {"bar": "missed, with an error in a change of 23%, against a bar of 15% and 40% for predicting no change", "least_change_taken_as_resolved": "27%"}, "mean bond length": {"bar": "missed, with an error in a change of 2.7% among films, against a bar of 2% and 22% for predicting no change", "least_change_taken_as_resolved": "4%"}, "mean coordination number": {"bar": "missed, with an error in a change of 13% (15% among films), against a bar of 10% and 69% for predicting no change", "least_change_taken_as_resolved": "17%"}}, "failed": {"refractive index": "an error in a change of 76%, against a bar of 3.5% and 18% for predicting no change"}}, "atoms_in_the_cell": {"B": 64, "H": 7, "N": 35}, "density_g_per_cm3": 2.142, "youngs_modulus_gpa": 214.606, "mean_coordination": 3.707, "mean_bond_length_angstrom": 1.584, "formation_energy_ev_per_atom": -0.571, "pressure_gpa": -1.863, "static_dielectric_constant": 7.271, "refractive_index": 2.486, "bulk_modulus_gpa": 135.239, "shear_modulus_gpa": 86.848, "electronic_dielectric_constant": 5.306, "hse06_gap_between_levels_at_gamma_ev": 1.679, "failures": [], "structure_from_the_learned_potential": {"cubic_cell_side_angstrom": 9.732, "positions_angstrom": {"B": [[2.293, 2.436, 0.986], [4.795, 7.015, 3.568], [1.847, 3.288, 9.153], [1.224, 5.842, 3.633], [1.544, 4.058, 0.99], [4.691, 2.158, 4.159], [1.213, 2.825, 5.491], [7.907, 4.867, 6.392], [3.508, 2.551, 6.258], [9.567, 3.25, 1.388], [4.903, 1.67, 8.164], [1.065, 0.222, 8.576], [3.144, 8.877, 3.743], [6.746, 7.964, 9.548], [9.541, 7.744, 2.82], [0.311, 1.344, 4.277], [3.063, 4.049, 4.368], [5.015, 0.603, 5.962], [4.822, 8.505, 1.608], [4.989, 4.126, 2.734], [0.658, 2.918, 3.823], [0.292, 1.872, 6.844], [8.722, 3.268, 3.654], [3.308, 5.433, 2.397], [1.148, 0.914, 2.931], [2.016, 9.234, 6.087], [0.032, 8.505, 0.432], [3.131, 6.511, 8.337], [3.399, 3.499, 8.618], [1.359, 1.474, 9.605], [7.485, 7.101, 7.3], [7.231, 4.175, 1.682], [6.992, 4.174, 7.696], [3.785, 7.339, 5.794], [1.023, 0.831, 5.767], [9.026, 0.726, 5.606], [8.289, 0.227, 8.817], [0.209, 3.892, 9.522], [0.673, 2.381, 8.406], [7.935, 9.627, 2.143], [9.366, 2.195, 0.007], [4.949, 5.725, 2.487], [0.025, 4.168, 4.839], [8.629, 4.305, 7.85], [6.327, 1.89, 2.233], [5.242, 3.192, 0.363], [3.429, 5.346, 9.601], [6.034, 6.28, 1.386], [2.002, 7.671, 8.726], [8.551, 9.15, 4.566], [8.232, 2.137, 6.158], [6.763, 1.121, 0.042], [1.487, 6.634, 1.246], [0.701, 1.612, 1.426], [8.117, 3.563, 5.174], [7.783, 2.677, 7.758], [9.082, 6.645, 5.091], [6.811, 3.333, 6.233], [5.839, 8.12, 5.611], [8.014, 5.777, 9.531], [9.346, 3.477, 6.445], [1.277, 2.954, 2.278], [6.378, 0.35, 4.014], [6.215, 9.249, 7.721]], "H": [[3.39, 2.055, 1.232], [2.954, 9.325, 7.943], [6.174, 4.724, 8.324], [5.736, 3.221, 5.796], [4.432, 9.459, 1.003], [2.776, 0.081, 2.049], [4.5, 5.891, 6.917]], "N": [[5.221, 0.483, 7.386], [1.2, 7.622, 0.215], [5.745, 9.469, 5.102], [2.512, 5.181, 3.592], [5.039, 7.057, 5.023], [4.265, 8.231, 2.944], [8.062, 1.683, 8.975], [4.302, 4.132, 9.565], [5.779, 1.522, 3.469], [8.135, 6.325, 6.2], [3.885, 2.549, 7.645], [5.896, 7.672, 0.941], [8.413, 3.608, 2.275], [7.175, 5.444, 0.967], [1.983, 9.005, 7.812], [3.752, 6.569, 7.026], [4.229, 3.423, 3.719], [2.574, 3.459, 5.607], [2.36, 0.071, 2.975], [7.109, 0.935, 1.469], [2.89, 8.43, 5.252], [5.544, 1.949, 9.416], [9.504, 9.302, 8.951], [0.845, 6.746, 2.525], [9.157, 5.033, 9.016], [2.438, 5.45, 1.08], [5.94, 3.306, 1.745], [6.914, 9.392, 9.03], [4.224, 1.63, 5.405], [9.142, 7.854, 4.244], [9.019, 8.617, 1.702], [6.523, 8.116, 6.898], [7.608, 9.565, 3.525], [7.531, 6.965, 8.784], [0.268, 5.602, 4.675]]}}, "structure_relaxed_by_dft": {"cubic_cell_side_angstrom": 9.732, "positions_angstrom": {"B": [[2.318, 2.469, 1.062], [4.79, 6.966, 3.578], [1.914, 3.346, 9.214], [1.239, 5.873, 3.667], [1.565, 4.091, 1.029], [4.64, 2.133, 4.121], [1.185, 2.948, 5.532], [7.788, 4.929, 6.295], [3.497, 2.54, 6.255], [9.589, 3.272, 1.397], [4.909, 1.674, 8.156], [1.147, 0.196, 8.635], [3.124, 8.808, 3.729], [6.804, 7.99, 9.571], [9.517, 7.744, 2.814], [0.471, 1.431, 4.301], [3.079, 4.078, 4.373], [4.989, 0.584, 5.942], [4.849, 8.487, 1.625], [5.044, 4.121, 2.76], [0.65, 2.999, 3.888], [0.512, 1.94, 6.864], [8.715, 3.312, 3.642], [3.332, 5.485, 2.419], [1.14, 0.82, 2.899], [1.918, 9.091, 6.078], [0.017, 8.5, 0.428], [3.081, 6.441, 8.33], [3.457, 3.503, 8.639], [1.412, 1.495, 9.612], [7.466, 7.119, 7.317], [7.251, 4.191, 1.668], [6.995, 4.232, 7.645], [3.747, 7.273, 5.789], [0.887, 0.67, 5.848], [8.937, 0.692, 5.653], [8.332, 0.265, 8.778], [0.24, 3.914, 9.506], [0.748, 2.474, 8.434], [7.929, 9.641, 2.121], [9.403, 2.234, 9.686], [4.983, 5.709, 2.493], [9.711, 4.247, 4.901], [8.623, 4.377, 7.806], [6.323, 1.884, 2.215], [5.275, 3.206, 0.366], [3.409, 5.294, 9.613], [6.037, 6.27, 1.366], [1.954, 7.631, 8.717], [8.473, 9.128, 4.569], [8.167, 2.144, 6.045], [6.791, 1.147, 0.007], [1.476, 6.624, 1.264], [0.725, 1.651, 1.45], [8.094, 3.607, 5.156], [7.816, 2.693, 7.669], [9.052, 6.683, 5.075], [6.769, 3.368, 6.222], [5.82, 8.091, 5.613], [8.039, 5.795, 9.523], [9.333, 3.408, 6.534], [1.28, 3.001, 2.314], [6.318, 0.322, 3.977], [6.194, 9.249, 7.721]], "H": [[3.4, 2.063, 1.351], [2.981, 9.203, 7.907], [6.167, 4.745, 8.303], [5.703, 3.209, 5.78], [4.458, 9.454, 1.027], [2.757, 9.7, 2.004], [4.44, 5.807, 6.929]], "N": [[5.212, 0.483, 7.371], [1.179, 7.594, 0.216], [5.71, 9.428, 5.08], [2.543, 5.248, 3.641], [5.009, 7.012, 5.044], [4.26, 8.178, 2.938], [8.111, 1.725, 8.896], [4.375, 4.158, 9.57], [5.704, 1.473, 3.408], [8.105, 6.357, 6.183], [3.891, 2.554, 7.645], [5.938, 7.687, 0.949], [8.423, 3.634, 2.273], [7.198, 5.447, 0.941], [1.988, 8.931, 7.814], [3.698, 6.5, 7.044], [4.226, 3.428, 3.706], [2.581, 3.479, 5.61], [2.325, 9.693, 2.929], [7.14, 0.963, 1.437], [2.838, 8.342, 5.233], [5.572, 1.961, 9.4], [9.531, 9.326, 8.965], [0.836, 6.753, 2.542], [9.172, 5.042, 8.977], [2.469, 5.46, 1.126], [5.969, 3.306, 1.752], [6.941, 9.417, 9.007], [4.19, 1.612, 5.385], [9.095, 7.867, 4.229], [9.0, 8.612, 1.696], [6.46, 8.09, 6.926], [7.591, 9.593, 3.513], [7.571, 6.997, 8.793], [0.262, 5.65, 4.713]]}}, "run_times": ["melt and quenches on learned NEPs in LAMMPS, and an anneal on PET-MAD-S 1.6, 6 runs (106 atoms): 5,815 to 6,552 s each on 4 vCPUs (AMD EPYC).", "r²SCAN+rVV10 relaxation in VASP, 5 runs (106 atoms): 503 to 1,187 s each on 16 vCPUs (AMD EPYC).", "r²SCAN response to a field in VASP, 3 runs (106 atoms): 731 to 1,023 s each on 16 vCPUs (AMD EPYC).", "r²SCAN+rVV10 force constants in VASP, 3 runs (106 atoms): 444 to 1,522 s each on 16 vCPUs (AMD EPYC, Intel Xeon).", "r²SCAN+rVV10 elastic constants in VASP, 5 runs (106 atoms): 809 to 1,852 s each on 16 vCPUs (AMD EPYC).", "HSE06 levels in VASP, 3 runs (106 atoms): 63 to 101 s each on 16 vCPUs (AMD EPYC).", "r²SCAN optical spectrum in VASP, 3 runs (106 atoms): 161 to 199 s each on 16 vCPUs (AMD EPYC, Intel Xeon)."]}